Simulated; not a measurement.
{"formula": "V10Fe", "space_group": "C2/m", "property": "orbital make-up of the electronic states", "method": {"name": "r²SCAN, with Löwdin's projections of the states", "program": "our DFT code", "known_error": "In our tests on 61 crystals, our DFT code and VASP agreed within 0.05 eV on a centre and 1 point on a share nine times in ten, but another choice of orbitals often changes a share by 10 to 60% of itself, and typically moves a centre by 0.1 eV, or by 0.3 for an early metal's d and 0.7 for a metal's p."}, "notes": ["Our DFT code projects the states on free atoms' orbitals, made orthogonal by Löwdin's method, and our own script averages over energy, so counts and shares are approximate.", "A shell's centre is the mean energy of the middle 80% of its filled states, over all its element's atoms, and its marks are the means around their 10% and 90% points. Its count includes its share of the bonds, so a formally empty shell has one too.", "Energies are from the Fermi level, and states are counted down to −12 eV, or −17 for V 3d. A shell may have gaps between its marks, so its centre is a mean and needn't be a level. Weight in a distant band can pull a mark far out, and the centre too.", "Densities of states are of both spins, and are converged to about 5%, except beside narrow peaks and in dips. Those at the Fermi level are averaged over about 0.1 eV, so beside a steep edge they take in its tail.", "The rest of the states lies in shells that aren't named, such as most elements' outer s, or in no orbital, as between the atoms. Most metals' empty p shells aren't projected on, so their neighbours' counts and shares take in part of that weight.", "The remaining notes are on the crystal's structure and ground state.", "r²SCAN puts the magnetic metals Cr, Fe and Co too low in energy beside many of their compounds, so one that has been made can seem unstable, most of all where that element is among its competing phases.", "r²SCAN can give a metal moments that are too large, or that the real one lacks, and can choose the wrong order."], "structure": {"cell": {"a": 12.139, "b": 4.232, "c": 6.399, "beta": 119.4}, "sites": [["V", "4i", 0.0898, 0, 0.4466], ["V", "4i", 0.1821, 0, 0.9106], ["V", "4i", 0.2764, 0, 0.3684], ["V", "4i", 0.3662, 0, 0.8222], ["V", "4i", 0.4528, 0, 0.275], ["Fe", "2a", 0, 0, 0]], "relaxed_in": "r²SCAN", "starting_structure": "a guess, made by putting other elements into another crystal's structure, and relaxing or resizing it with learned potentials"}, "values": {"filled_shells": {"V 3d": {"electrons_per_atom": 4.0, "centre_eV": -1.46, "lower_mark_eV": -3.1, "upper_mark_eV": -0.3}, "Fe 3d": {"electrons_per_atom": 6.8, "centre_eV": -2.23, "lower_mark_eV": -3.4, "upper_mark_eV": -0.8}}, "states_at_the_fermi_level_per_eV_per_atom": 1.12, "mean_states_per_eV_per_atom_in_ranges_from_the_fermi_level": {"−1.5 to 0 eV": 1.62, "−0.3 to 0 eV": 1.4, "0 to 0.3 eV": 0.99, "0 to 1.5 eV": 0.84}, "shares_at_the_fermi_level_percent": {"V 3d": 82, "Fe 3d": 4, "the rest": 14}, "states_at_the_fermi_level_per_eV_per_atom_of_its_element": {"V 3d": 1.01, "Fe 3d": 0.46}}, "ground_state": {"method": "r²SCAN", "program": "our DFT code", "energy_above_hull_meV_per_atom": 5, "magnetic_order": "ferrimagnetic"}, "notes_on_the_results": {"notes": ["Within 1.5 eV of the Fermi level the density of states, per eV and atom and averaged over about 0.1 eV, is highest (1.85) at −0.55 eV. It stays above half of that from −1.78 to +0.23 eV, which reaches beyond those 1.5 eV. Within 1.5 eV of the Fermi level it is lowest (0.63) at +0.55 eV."]}, "run_times": {"this_property": ["Our DFT code, r²SCAN single point with density of states (11 atoms, 567 k-points, 3,468-point k-mesh for the density of states, spin-polarised): 3.3 min on 16 vCPUs (AMD EPYC)."]}}